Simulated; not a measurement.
{"formula": "Na2Ag2USe4", "space_group": "C2/m", "property": "effective masses", "method": {"name": "r²SCAN without spin–orbit coupling or phonons, as the bare bands' conductivity masses, averaged over each edge's carriers at 300 K", "program": "The DFT code and BoltzTraP2 26.3.1", "known_error": "We have no test on magnets or on f bands, whose masses depend strongly on the functional."}, "notes": ["A carrier's mass is the harmonic mean over directions.", "The distance to the next band is the least at one k-point, among the states within 0.1 eV of the edge.", "A density-of-states mass is that of one band with both spins which would hold as many carriers.", "The moments are held in their order, which a real crystal may have lost at 300 K. Another order, even of nearly the same energy, can halve or double a heavy mass.", "In reality an actinide's 5f bands are much changed by spin–orbit coupling and by correlation, which are left out, so the figures for any edge that is made of them are only a rough guide.", "Coordinates of k are in the reciprocal axes of the conventional cell.", "The remaining notes are on the crystal's structure and ground state.", "A partly filled 5f shell has several states in r²SCAN, and a calculation can end in one that is up to 0.1 eV per atom above the lowest, with another gap and another ranking of the magnetic orders.", "The ground state's moments on uranium are the spins alone, without the orbital moments that spin–orbit coupling brings. The real moments on uranium, and their order, may be quite different, or they may vanish.", "r²SCAN puts the filled 5f levels of uranium too high and the empty ones too low, so the real gap may be much wider than r²SCAN's.", "r²SCAN can choose the wrong magnetic order, or give one to a crystal that really has none."], "caution": "Some of these results are doubtful; see the notes after them.", "structure": {"cell": {"a": 13.865, "b": 4.242, "c": 9.748, "beta": 128.4}, "sites": [["Na", "4i", 0.3714, 0, 0.2502], ["Ag", "4i", 0.3063, 0, 0.6235], ["U", "2a", 0, 0, 0], ["Se", "4i", 0.0571, 0, 0.3384], ["Se", "4i", 0.3279, 0, 0.9103]], "relaxed_in": "r²SCAN", "starting_structure": "a calculated one, made by putting other elements into a structure from the Materials Project or the Crystallography Open Database and relaxing it with the learned potential PET-OMat"}, "values": {"electron_mass_mₑ": 2.9, "electron_masses_by_direction_mₑ": {"at 7° from the normal to the ab plane": 1.7, "along b": 3.8, "at 7° from a": 5.9}, "electron_density_of_states_mass_mₑ": 2.8, "effective_density_of_conduction_states_at_300_K_per_cm3": 1.2e+20, "conduction_bottom_at": "zone-boundary point k = (0, 0, 0.5)", "distance_to_the_next_conduction_band_of_its_spin_eV": 0.19, "distance_to_the_conduction_bottom_of_the_other_spin_eV": 0.79, "hole_mass_mₑ": 1.6, "hole_masses_by_direction_mₑ": {"along b": 0.59, "at 12° from the normal to the ab plane": 9.1, "at 12° from a": 20}, "hole_density_of_states_mass_mₑ": 2.1, "effective_density_of_valence_states_at_300_K_per_cm3": 7.8e+19, "valence_top_at": "Γ", "distance_to_the_next_valence_band_of_its_spin_eV": 0.37, "distance_to_the_valence_top_of_the_other_spin_eV": 0.52}, "ground_state": {"method": "r²SCAN", "program": "dft", "energy_above_hull_meV_per_atom": 20, "magnetic_order": "ferromagnetic", "kind_of_order_is_decided_in_this_method": false}, "notes_on_the_results": {"notes": ["Those differ slightly, which adds to the error of any difference between the runs, and can by itself fail a check.", "HSE06 puts the valence top at zone-boundary point k = (1, 0, −0.5), so the holes' masses may differ from these.", "The gap of these bands, 0.52 eV, is well under HSE06's, 1.85, so their edges may be other states than the real ones, or have other shapes.", "The remaining notes are on the crystal's structure and ground state.", "The magnetic order is undecided, since the states that were compared may fill their orbitals differently.", "The gap depends on the magnetic order: on the k-points of the final runs in r²SCAN, an order with opposed spins at +9.5 meV per U has a gap about 0.3 eV wider than the given order's."]}, "run_times": {"this_property": ["r²SCAN single point with band energies, 2 runs (9 atoms, 180 k-points, bands at 72 k-points, spin-polarised): 34 s each on 16 vCPUs (Intel Xeon).", "r²SCAN single point with band energies, 5 runs (9 atoms, 180 k-points, spin-polarised): from 1.7 min (bands at 72 k-points) to 3.5 min (bands at 320 k-points) on 16 vCPUs, summing to 13 min.", "BoltzTraP2, band interpolation and Boltzmann transport (9 atoms, 5 bands, 587 irreducible k-points): 10 s on 4 vCPUs (AMD EPYC).", "Together these used 3.7 vCPU-hours."]}}